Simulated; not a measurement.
{"material": "amorphous SiO₂/largely crystalline HfO₂ with an oxide layer of 75% Li and 25% Sr", "family": "dipole layers between amorphous silica and largely crystalline hafnia", "design": {"dopant": "Sr", "codopant": "Li", "share": 75}, "added_cations_1e14_per_cm2": {"Li": 5.44, "Sr": 1.81}, "method": "Learned potentials made this structure. NEP89 quenched the two films, and PET-MAD relaxed them, and then, with every mass set to 25 u, melted the middle of the stack at 5000 K, held it at 3200 K for 4.5 ps, cooled it to 1400 K in 9 ps and then to 100 K, and relaxed it. r²SCAN at 500 eV (PAW, Γ point, dipole correction) then relaxed it for up to 12 steps, towards 0.12 eV/Å. Atoms tagged 0 stayed where the potentials put them, and those tagged 2 moved as one body. The undoped stacks' and crystalline oxides' values were calculated beforehand in the DFT code, with the same PAW files. A threshold shift is the vacuum step of a blank, which is the same stack with a layer of HfO₂, less this stack's.", "check_against_measurements": "This method missed its check: for six elements, differences between mean shifts were 0.32 V off, where 0.25 was allowed and predicting no change gives 0.44. That supports a large change's direction, and not its size. The other quantities are unchecked. No measured shift was compared for Li. Measured with Sr alone, in other stacks: the most negative of five caps of unknown dose (Kirsch et al., Applied Physics Letters, 2008), whose shifts were 0.25 to 0.6 V in size (Sivasubramani et al., VLSI Symposium 2007).", "limits": "There is no silicon channel, gate metal or fixed charge, and the layer was put at the interface by hand. The potentials have no explicit long-range electrostatics. PET-MAD's energies favour large dipoles more than r²SCAN's do, so it probably exaggerates differences between layers. The slab's free faces can set its gap. The melt's height is fixed by an assumed volume for each oxide, which the added thickness mostly repeats.", "note": "This is one small glass. Its step scatters from glass to glass by 0.6 to 1.2 V, depending on the layer, so only the mean of many is a prediction. A state's shares are as the DFT code divides it among the atoms, and another division would give other shares.", "zero_of_the_shifts": "The blank only adds HfO₂ to HfO₂, which should shift nothing, yet its vacuum step lies 0.26 ± 0.05 V from that of the stack with no layer, for an unknown cause. So the zero of these shifts is unsure by about that much, and those from the blank were mostly more negative than the measured ones.", "threshold_shift_of_all_cells_V": {"mean": -1.035, "standard_error": 0.076, "cells": 128, "mean_from_the_stack_with_no_layer": -0.77}, "r2SCAN": {"vacuum_step_hafnia_less_silica_eV": -1.64, "slab_gap_eV": 3.758, "highest_filled_state_shares": {"Si": 0.06, "O": 0.93, "Hf": 0.0, "Li": 0.02, "Sr": 0.0}, "lowest_empty_state_shares": {"Si": 0.0, "O": 0.41, "Hf": 0.59, "Li": 0.0, "Sr": 0.01}, "threshold_shift_V": -0.192, "largest_force_left_eV_per_angstrom": 0.089, "dopants": {"Li": {"effective_coordination_number": 2.8, "oxygen_bond_angstrom": 1.93, "share_of_its_oxygens_on_Si": 0.8, "share_of_its_oxygens_on_Hf": 0.27}, "Sr": {"effective_coordination_number": 5.01, "oxygen_bond_angstrom": 2.569, "share_of_its_oxygens_on_Si": 0.8, "share_of_its_oxygens_on_Hf": 0.4}}, "Si_O_Si_bridges": 40, "oxygens_on_one_Si": 17, "O_O_bonds": 0}, "structure_from_the_learned_potentials": {"cell_angstrom": [10.5, 10.5, 28.0], "elements": "Si O O O O Si O Si O O O O O O O O Si O O O O Si Si O Si Si Si Si O O O O O O O O O Si O O O Si Si O O O Si O Si Si Si Si O O Si O O O O O O O Si Si O O Si Si O Si O O Hf O O O Hf O O Hf O Hf Hf Hf O O O Hf Hf Hf O O O O O O O O O O O Hf O Hf Hf O O O Hf Hf O Hf O Hf O O O O O Hf Hf O O O O O Hf O O O O Hf Hf O Hf O O O O O O O Hf Hf Li Sr Li O Li O Li Sr Li O Li O O", "tags": "1111100110011010000000000111011101111111110010011001101101101011000000012121111111212112121212121221222211211111112122222122211122122111222212221111111111111", "positions_angstrom": [[1.471, 8.695, 12.72], [9.246, 3.155, 14.867], [7.917, 9.448, 13.191], [1.773, 7.668, 11.471], [4.124, 0.097, 10.451], [8.188, 0.898, 6.864], [1.486, 5.811, 5.216], [2.628, 0.29, 11.104], [1.652, 5.217, 12.294], [5.612, 6.841, 7.212], [10.018, 4.666, 8.475], [7.562, 3.102, 12.928], [10.297, 5.395, 14.267], [2.063, 1.444, 7.836], [8.829, 8.999, 10.354], [3.98, 1.221, 5.887], [5.26, 0.381, 6.458], [0.76, 6.857, 7.531], [5.217, 0.581, 8.058], [10.128, 4.132, 5.968], [8.543, 2.496, 7.191], [6.962, 6.324, 8.011], [1.515, 7.2, 6.125], [6.756, 0.891, 6.052], [4.861, 9.972, 9.166], [2.316, 6.155, 11.135], [9.064, 2.728, 13.335], [7.196, 8.397, 14.29], [9.312, 0.175, 5.89], [4.511, 3.694, 9.799], [6.027, 4.808, 11.736], [3.924, 6.082, 10.924], [3.102, 7.544, 6.338], [0.004, 9.421, 12.418], [9.059, 4.298, 16.959], [1.327, 7.908, 14.107], [6.27, 9.367, 9.778], [0.027, 5.177, 12.634], [1.636, 10.176, 9.951], [10.409, 1.511, 9.56], [6.317, 5.784, 9.449], [10.247, 4.313, 15.631], [1.259, 4.335, 5.929], [4.125, 8.691, 8.473], [1.554, 5.752, 9.779], [7.865, 5.227, 7.145], [2.407, 1.551, 6.205], [9.698, 6.249, 11.801], [4.694, 4.323, 15.569], [0.943, 5.465, 8.352], [9.067, 4.085, 7.224], [7.782, 9.171, 9.173], [6.744, 9.307, 15.558], [0.387, 9.993, 7.755], [9.406, 10.06, 13.499], [9.833, 9.606, 14.974], [1.448, 0.438, 5.509], [9.368, 1.142, 13.093], [5.605, 4.497, 14.213], [7.754, 7.709, 8.443], [10.103, 3.584, 12.38], [8.077, 10.421, 8.21], [5.113, 4.999, 10.352], [6.019, 3.614, 12.875], [0.643, 8.482, 5.572], [5.111, 9.277, 6.133], [0.287, 9.986, 6.131], [4.492, 8.036, 7.016], [2.027, 2.975, 5.472], [0.948, 0.635, 8.756], [1.867, 4.512, 7.432], [2.333, 1.797, 11.407], [8.565, 9.753, 21.246], [8.817, 2.82, 19.119], [4.684, 9.746, 22.732], [3.849, 2.938, 15.577], [10.291, 1.093, 18.646], [5.991, 7.717, 13.507], [1.175, 0.843, 17.128], [2.424, 6.342, 17.26], [5.839, 4.133, 16.78], [4.962, 7.91, 18.711], [0.73, 0.992, 22.343], [2.311, 9.722, 17.612], [7.45, 1.004, 20.963], [3.613, 8.06, 17.192], [3.65, 9.784, 19.162], [5.981, 0.999, 22.356], [7.567, 2.791, 17.479], [3.322, 6.237, 21.252], [0.999, 6.301, 18.863], [1.875, 9.739, 22.77], [6.153, 2.822, 18.923], [4.684, 6.241, 22.734], [8.906, 8.082, 17.086], [1.876, 6.237, 22.771], [5.086, 2.349, 12.746], [7.129, 6.253, 22.784], [1.879, 2.738, 22.77], [8.37, 7.302, 14.589], [4.734, 4.497, 20.769], [0.732, 7.99, 22.347], [4.73, 0.994, 20.771], [0.731, 4.49, 22.346], [2.383, 2.557, 17.096], [0.875, 9.722, 19.026], [4.687, 2.749, 22.726], [6.387, 1.175, 16.957], [7.746, 9.908, 17.238], [10.198, 8.002, 18.686], [8.922, 6.252, 19.127], [4.998, 0.999, 18.581], [3.626, 2.505, 18.99], [10.251, 4.68, 18.676], [9.977, 1.004, 20.759], [0.836, 2.915, 18.602], [9.981, 7.998, 20.764], [4.734, 7.989, 20.774], [9.934, 9.753, 22.717], [5.981, 4.499, 22.358], [8.567, 6.253, 21.252], [6.035, 6.267, 18.414], [7.452, 8.001, 20.966], [7.13, 2.751, 22.778], [7.127, 9.751, 22.776], [3.603, 6.322, 19.126], [4.859, 4.514, 18.654], [3.686, 0.703, 16.991], [2.203, 0.99, 20.955], [9.935, 6.248, 22.725], [8.861, 1.132, 17.194], [8.565, 2.754, 21.248], [3.32, 9.74, 21.253], [8.842, 9.767, 19.069], [10.216, 7.555, 15.362], [0.415, 5.745, 16.497], [9.979, 4.501, 20.763], [2.208, 7.988, 20.962], [7.452, 4.506, 20.968], [2.204, 4.489, 20.957], [3.054, 4.458, 17.66], [9.938, 2.749, 22.719], [5.983, 7.997, 22.361], [3.32, 2.741, 21.248], [4.068, 2.442, 11.068], [7.42, 7.08, 11.576], [0.744, 2.599, 10.896], [1.068, 8.151, 16.962], [7.758, 6.403, 17.662], [2.588, 9.865, 12.512], [4.8, 6.494, 14.125], [4.91, 0.856, 14.69], [10.279, 7.815, 10.741], [6.159, 9.564, 18.449], [9.81, 0.093, 10.707], [3.864, 5.732, 15.664], [1.068, 3.407, 15.868]]}, "structure_after_r2SCAN": {"cell_angstrom": [10.5, 10.5, 28.0], "elements": "Si O O O O Si O Si O O O O O O O O Si O O O O Si Si O Si Si Si Si O O O O O O O O O Si O O O Si Si O O O Si O Si Si Si Si O O Si O O O O O O O Si Si O O Si Si O Si O O Hf O O O Hf O O Hf O Hf Hf Hf O O O Hf Hf Hf O O O O O O O O O O O Hf O Hf Hf O O O Hf Hf O Hf O Hf O O O O O Hf Hf O O O O O Hf O O O O Hf Hf O Hf O O O O O O O Hf Hf Li Sr Li O Li O Li Sr Li O Li O O", "tags": "1111100110011010000000000111011101111111110010011001101101101011000000012121111111212112121212121221222211211111112122222122211122122111222212221111111111111", "positions_angstrom": [[1.654, 8.782, 12.631], [9.592, 3.311, 14.907], [8.178, 9.678, 13.26], [1.938, 7.762, 11.376], [4.179, 0.156, 10.436], [8.188, 0.898, 6.864], [1.486, 5.811, 5.216], [2.69, 0.39, 11.063], [1.85, 5.344, 12.286], [5.612, 6.841, 7.212], [10.018, 4.666, 8.475], [7.802, 3.185, 13.028], [10.576, 5.563, 14.274], [2.063, 1.444, 7.836], [8.84, 9.016, 10.35], [3.98, 1.221, 5.887], [5.26, 0.381, 6.458], [0.76, 6.857, 7.531], [5.217, 0.581, 8.058], [10.128, 4.132, 5.968], [8.543, 2.496, 7.191], [6.962, 6.324, 8.011], [1.515, 7.2, 6.125], [6.756, 0.891, 6.052], [4.861, 9.972, 9.166], [2.451, 6.232, 11.063], [9.338, 2.874, 13.383], [7.527, 8.558, 14.322], [9.312, 0.175, 5.89], [4.581, 3.698, 9.852], [6.214, 4.849, 11.686], [4.06, 6.134, 10.876], [3.102, 7.544, 6.338], [0.167, 9.492, 12.373], [9.487, 4.571, 16.938], [1.603, 8.015, 14.029], [6.272, 9.36, 9.773], [0.24, 5.327, 12.637], [1.693, 10.227, 9.94], [10.413, 1.523, 9.556], [6.379, 5.775, 9.434], [10.635, 4.508, 15.617], [1.259, 4.335, 5.929], [4.125, 8.691, 8.473], [1.624, 5.76, 9.758], [7.865, 5.227, 7.145], [2.407, 1.551, 6.205], [9.891, 6.383, 11.81], [5.109, 4.558, 15.553], [0.943, 5.465, 8.352], [9.067, 4.085, 7.224], [7.781, 9.172, 9.168], [7.114, 9.444, 15.627], [0.387, 9.993, 7.755], [9.696, 10.221, 13.513], [10.187, 9.792, 14.974], [1.448, 0.438, 5.509], [9.677, 1.302, 13.113], [5.939, 4.704, 14.156], [7.754, 7.709, 8.443], [10.298, 3.746, 12.38], [8.077, 10.421, 8.21], [5.214, 5.006, 10.353], [6.268, 3.719, 12.873], [0.643, 8.482, 5.572], [5.111, 9.277, 6.133], [0.287, 9.986, 6.131], [4.492, 8.036, 7.016], [2.027, 2.975, 5.472], [0.948, 0.635, 8.756], [1.867, 4.512, 7.432], [2.402, 1.9, 11.356], [9.113, 10.017, 21.206], [9.328, 3.069, 19.074], [5.232, 10.01, 22.693], [4.276, 3.174, 15.574], [10.78, 1.342, 18.608], [6.326, 7.868, 13.543], [1.656, 1.09, 17.113], [2.905, 6.603, 17.211], [6.277, 4.39, 16.729], [5.468, 8.167, 18.661], [1.278, 1.255, 22.303], [2.795, 9.964, 17.59], [7.998, 1.268, 20.923], [4.098, 8.317, 17.156], [4.162, 10.039, 19.126], [6.529, 1.263, 22.317], [8.066, 3.027, 17.436], [3.87, 6.501, 21.212], [1.506, 6.556, 18.828], [2.423, 10.003, 22.731], [6.66, 3.079, 18.87], [5.232, 6.504, 22.694], [9.357, 8.305, 17.091], [2.424, 6.5, 22.731], [5.316, 2.467, 12.788], [7.677, 6.516, 22.745], [2.427, 3.002, 22.73], [8.731, 7.494, 14.607], [5.282, 4.76, 20.729], [1.28, 8.253, 22.308], [5.278, 1.258, 20.731], [1.279, 4.753, 22.307], [2.838, 2.814, 17.061], [1.389, 9.963, 19.005], [5.235, 3.012, 22.686], [6.871, 1.417, 16.898], [8.234, 10.131, 17.214], [10.705, 8.246, 18.65], [9.436, 6.501, 19.095], [5.496, 1.253, 18.54], [4.137, 2.767, 18.951], [10.761, 4.942, 18.63], [10.525, 1.267, 20.72], [1.332, 3.173, 18.578], [10.529, 8.262, 20.724], [5.282, 8.252, 20.734], [10.482, 10.016, 22.678], [6.529, 4.763, 22.319], [9.115, 6.516, 21.212], [6.533, 6.524, 18.363], [8.0, 8.264, 20.926], [7.678, 3.014, 22.739], [7.675, 10.014, 22.736], [4.117, 6.587, 19.081], [5.344, 4.777, 18.608], [4.168, 0.941, 16.968], [2.751, 1.253, 20.915], [10.484, 6.511, 22.685], [9.342, 1.366, 17.168], [9.113, 3.017, 21.208], [3.868, 10.004, 21.214], [9.361, 10.03, 19.027], [10.584, 7.725, 15.36], [0.871, 5.961, 16.473], [10.527, 4.765, 20.723], [2.756, 8.252, 20.922], [8.0, 4.77, 20.928], [2.752, 4.752, 20.917], [3.512, 4.715, 17.649], [10.486, 3.013, 22.68], [6.531, 8.26, 22.321], [3.868, 3.004, 21.209], [4.185, 2.506, 11.171], [7.575, 7.103, 11.562], [0.801, 2.661, 10.837], [1.53, 8.394, 16.908], [8.259, 6.623, 17.618], [2.718, 9.98, 12.459], [5.087, 6.67, 14.05], [5.391, 1.034, 14.769], [10.394, 7.946, 10.729], [6.667, 9.834, 18.448], [9.734, 0.168, 10.697], [4.273, 5.967, 15.636], [1.463, 3.611, 15.846]]}, "run_times": ["melt and quench of 2 cells with the learned potential PET-MAD, 64 runs (157 atoms): 3,216 to 5,076 s each on 4 vCPUs (AMD EPYC).", "r²SCAN relaxation, 128 runs (157 atoms): 80 to 782 s each on 16 vCPUs (AMD EPYC, Intel Xeon).", "HSE06 single point, 4 runs (157 atoms): 375 to 654 s each on 16 vCPUs (AMD EPYC)."]}